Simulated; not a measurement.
{"formula": "Sr3CaZn4", "space_group": "P4/mmm", "property": "Bader charges", "method": {"name": "r²SCAN, with Bader's analysis of the density", "program": "our DFT code", "known_error": "In our tests on over 100 crystals, our DFT code's and VASP's mean charges of an element differed by 0.01 e in the median, and by about 0.3 e at most, in perchlorates, where our DFT code's match a calculation with all the electrons."}, "notes": ["A Bader charge is not an oxidation state: in a salt it's usually smaller, and in an alloy it also counts how the atoms share the space.", "Our own script averages the atoms' charges, and gives any maximum of the density on a bond between two like atoms of a non-metal or metalloid to those atoms.", "Electrons between the atoms, as in an electride, count as an atom's unless the density has a maximum there."], "structure": {"cell": {"a": 3.845, "c": 15.183}, "sites": [["Sr", "1a", 0, 0, 0], ["Sr", "2g", 0, 0, 0.2573], ["Ca", "1b", 0, 0, 0.5], ["Zn", "2h", 0.5, 0.5, 0.1283], ["Zn", "2h", 0.5, 0.5, 0.393]], "relaxed_in": "r²SCAN", "starting_structure": "a calculated one from the Alexandria database"}, "values": {"mean_charges_e": {"Sr": 1.23, "Ca": 1.29, "Zn": -1.24}, "mean_basin_volumes_Å3": {"Sr": 22.0, "Ca": 15.8, "Zn": 35.7}}, "ground_state": {"method": "r²SCAN", "program": "our DFT code", "energy_above_hull_meV_per_atom": 45, "magnetic_order": "none"}, "run_times": {"this_property": ["Our DFT code, r²SCAN single point with Bader charges (8 atoms, 392 k-points): 20 s on 4 vCPUs (AMD EPYC)."]}}